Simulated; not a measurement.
{"material": "amorphous Sb₂₈Ge₂₁Si₆Te₄₅", "nominal_atomic_percent": {"Ge": 21.0, "Sb": 28.0, "Si": 6.0, "Te": 45.0}, "how_its_cells_were_made": "A learned potential (a NEP) cooled 6 melts of about 100 atoms (starting temperature 1200 K) at 0.7 K/ps, under 0.3 GPa, and another, PET-MAD, annealed them. VASP, in r²SCAN+rVV10 without spin, then relaxed each glass's atoms and volume at 0 K. The melts were cooled under a load, which was chosen to bring six trial glasses near their measured densities. So fast a quench leaves more disorder than a real glass has, and the composition may really crystallise or unmix.", "cell": "Number 3 of 6. One cell's values scatter about the glass's.", "atoms_in_the_cell": {"Ge": 21, "Sb": 28, "Si": 6, "Te": 45}, "structure": {"method": "A learned potential's quench, last relaxed in r²SCAN+rVV10 by our DFT code.", "cubic_cell_side_angstrom": 14.843, "positions_angstrom": {"Ge": [[11.72, 13.76, 11.88], [6.43, 13.23, 6.26], [10.98, 1.44, 9.16], [12.43, 12.35, 9.78], [14.03, 10.99, 14.47], [8.37, 7.51, 0.86], [4.83, 11.86, 2.24], [4.59, 4.65, 4.48], [11.74, 14.53, 7.46], [10.46, 11.47, 1.85], [2.42, 11.5, 8.94], [1.75, 12.05, 0.41], [9.14, 14.05, 3.93], [2.32, 9.75, 4.92], [5.98, 4.09, 2.36], [12.61, 8.1, 12.02], [10.18, 8.95, 9.51], [6.08, 10.0, 11.55], [6.38, 12.86, 8.74], [6.38, 1.48, 4.73], [1.2, 4.61, 7.0]], "Sb": [[2.41, 1.12, 13.05], [13.71, 11.35, 5.78], [2.84, 4.98, 14.64], [10.66, 11.97, 7.76], [9.58, 4.24, 3.82], [11.53, 5.1, 10.06], [11.52, 3.28, 12.38], [5.36, 8.33, 3.27], [13.24, 14.84, 0.98], [0.24, 6.57, 5.39], [13.57, 9.96, 10.02], [0.49, 8.11, 0.46], [11.3, 8.13, 4.21], [14.07, 4.44, 13.2], [11.91, 5.62, 2.78], [4.45, 0.32, 0.19], [5.87, 1.74, 8.6], [5.62, 14.57, 10.67], [7.3, 4.54, 12.93], [9.05, 12.85, 0.02], [7.36, 14.28, 1.94], [4.63, 9.26, 14.18], [2.8, 14.12, 10.85], [6.7, 6.17, 8.9], [8.78, 1.95, 1.04], [10.74, 0.3, 14.36], [10.18, 7.17, 11.54], [0.26, 3.05, 2.92]], "Si": [[3.66, 2.88, 9.52], [13.63, 4.62, 4.41], [12.42, 1.05, 5.5], [12.51, 3.35, 6.04], [8.7, 12.54, 9.4], [14.31, 9.5, 7.56]], "Te": [[4.53, 0.29, 6.46], [2.74, 13.9, 2.16], [2.96, 5.22, 8.86], [12.91, 6.76, 14.39], [1.96, 9.04, 7.65], [14.0, 3.26, 8.09], [11.76, 10.5, 13.17], [6.98, 10.0, 0.87], [1.2, 10.54, 11.19], [3.79, 2.55, 1.8], [12.99, 7.37, 7.17], [10.77, 8.88, 1.43], [8.71, 10.68, 11.16], [9.33, 14.66, 10.72], [7.12, 1.78, 13.62], [3.05, 9.6, 1.82], [14.18, 6.05, 10.69], [11.14, 0.8, 3.3], [7.99, 6.64, 3.5], [5.34, 6.13, 0.61], [5.95, 7.35, 11.36], [4.93, 10.76, 4.86], [8.51, 7.97, 7.73], [10.32, 4.48, 6.57], [3.83, 11.94, 13.51], [12.9, 3.08, 1.01], [14.13, 13.51, 8.07], [9.68, 11.53, 4.33], [1.47, 5.91, 2.12], [5.12, 10.56, 9.06], [2.53, 3.12, 5.26], [14.7, 0.6, 4.61], [9.69, 4.86, 14.42], [13.02, 12.06, 1.98], [8.2, 4.06, 10.19], [8.43, 0.32, 6.21], [4.19, 7.0, 5.48], [14.77, 13.52, 13.57], [4.09, 3.22, 12.02], [1.8, 1.26, 9.12], [13.92, 9.09, 3.71], [13.06, 1.11, 10.92], [6.55, 3.8, 6.04], [2.04, 7.34, 13.06], [1.42, 12.22, 5.13]]}}, "density": {"method": "The volume that VASP's r²SCAN+rVV10 gave after the learned potential's quench.", "known_error": "It was about 4% under the measured density in 32 chalcogenide glasses and films.", "g_per_cm3": 5.51}, "thermal_conductivity": {"method": "Calculated by the harmonic theory of Allen and Feldman, in r²SCAN+rVV10 without spin, by our plane-wave PAW DFT code. That relaxed the cell's atoms again at its volume, to 0.003 eV/Å, and found its force constants by perturbation theory, at 300 eV and Γ. They were interpolated to 4×4×4 wavevectors. The long-ranged forces of the Born charges are left out in this cell, where the filled and empty levels at that k-point, which may be a defect's, lie within 0.5 eV, and the levels there are smeared by 0.05 eV. A mode's diffusivity sums its couplings to the others by the heat flux, and we gave that sum's delta function a Gaussian's standard deviation of 0.31 meV, which is four spacings of the lower half of the modes. The modes have Bose–Einstein statistics, and the structure is frozen at every temperature. Anharmonicity, the long free paths of sound waves, any electrons' heat and a film's interfaces are left out.", "known_error": "It usually reads low, and it failed its check on changes. For about 35 chalcogenide glasses and films at room temperature, it gave a median of about 0.75 of the measured value, and 0.6 to 1.15 for eight in ten. Most bulk selenides read about 0.7, as did Ge₂Sb₂Te₅, the best-measured film, while one laboratory's films and two Te-rich glasses mostly read high. It followed the changes among bulk Ge–Ga–Se glasses, but among like tellurides it did worse than assuming none. Other temperatures are unchecked, and many such glasses soften or crystallise below 600 K.", "at_300_k_w_per_m_k": 0.151, "along_x_y_and_z_at_300_k_w_per_m_k": [0.151, 0.17, 0.132], "by_temperature_w_per_m_k": {"100 K": 0.141, "150 K": 0.147, "200 K": 0.149, "250 K": 0.15, "300 K": 0.151, "400 K": 0.152, "500 K": 0.152, "600 K": 0.152}}, "run_times": ["r²SCAN+rVV10 relaxation, perturbation theory and Allen–Feldman sums in our DFT code (100 atoms): 1,149 s on 16 vCPUs (AMD EPYC)."]}